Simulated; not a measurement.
{"molecule": "Fe(CO)3(CNMe)", "what": "How tricarbonyl(methyl isocyanide)iron ionises, takes up an electron and breaks into ions, in the gas", "formula": "C5H3FeNO3", "ligands": {"CO": "carbonyl", "CNMe": "methyl isocyanide"}, "about": "Each species is calculated as one molecule in vacuum, in its lowest form found. Molecules are chosen to fill series, and some have never been made.", "series": ["The ions of M(CO)3(CNMe), in the gas", "The ions of Fe(CO)3L (L neutral), in the gas", "Ions by the loss of CO from M(CO)3(CNMe), in the gas", "Ions by the loss of CO from Fe(CO)3L (L neutral), in the gas", "Ions by the loss of CNMe from M(CO)3(CNMe), in the gas", "Ions by the loss of L from Fe(CO)3L (L neutral), in the gas"], "method": {"program": "PySCF 2.15.1, with density fitting. Our own code converges most of its orbitals, by direct minimisation, moves the atoms, and does some of its sums in a faster order.", "structures": "Relaxed in ωB97X-D3(BJ) and def2-TZVP (def2-SVP on C and H past 12 atoms), with core potentials beyond Kr, and with diffuse s and p functions for an anion. Differences of its forces gave the harmonic vibrations. Hirshfeld's charges and spins rest on spherical, spin-restricted Hartree–Fock atoms in their ground configurations, with fractional fillings.", "search": "A neutral's shapes, conformers and spins were searched with the learned potential OrbMol-v2, and then with DFT. Each ion was relaxed in its likely spins, first in def2-SVP, from the neutral's structure, from forms that the potential proposed and, with up to 8 atoms, from stretched and bent ones. It's the lowest form that any start reached, even if its bonds changed. Other isomers weren't searched for, and may lie lower.", "energies": "Differences of single points on those structures, with all electrons and scalar relativity (X2C), in x2c-TZVPPall with diffuse s, p and d functions (on H, x2c-TZVPall with a diffuse s). Each electronic state is the lowest found in ωB97X-D3(BJ), and the other methods start from it. Open shells are unrestricted, and so is a singlet where that was found to lower it. The main method is ωB97M-V, whose VV10 term is added after convergence, and B2GP-PLYP is a double hybrid. Each species has the spin that is lowest in ωB97M-V, unless all three other functionals put another lower. PBE0, and r²SCAN more so, tend to spread a hole or an extra electron too widely, which makes such ions too stable. An anion counts only if it holds its electron, in ωB97M-V and at its own structure, since the energy of one that doesn't depends on the basis.", "shared_terms": "Every method's value includes the same spin–orbit shift, from two-component X2C with Boettger's screening, in a split-valence basis, with 30% exact and 70% non-collinear Slater exchange, whose spin part is scaled where a transition metal's spin would otherwise change. In tests that scaling itself lowered a state by up to 0.14 eV (2% of an ionisation energy), and which states had it isn't recorded. The shift can also miss much of a degenerate level's lowering, which matters most in small radicals of heavy metals. Adiabatic values and thresholds are for 0 K, with the same unscaled zero-point energies. Vertical ones have none. An affinity is positive where the anion lies below the neutral.", "neutrals_whose_search_was_refined_in_PBE0-D3(BJ)_in_dft": ["Fe(CO)3(CNMe)", "CO", "Fe(CO)3", "CNMe"]}, "checks_against_measurements": ["On 24 measured vertical ionisation energies of transition metals' compounds (d⁰ and d¹⁰ halides and oxides, metallocenes and two carbonyls), ωB97M-V is off by a mean of 0.22 eV (2.3%), which passes the limit of 5% that was set beforehand, as do its trends. It had no case like this one, so this counts as unchecked.", "On 23 measured adiabatic ionisation energies of transition metals' compounds (small oxides, carbonyls, Cp compounds and three monofluorides), ωB97M-V is off by a mean of 0.22 eV (2.9%), which passes the limit of 5% that was set beforehand, as do its trends. It had no case like this one, so this counts as unchecked.", "On 36 measured adiabatic electron affinities of transition metals' compounds (mostly oxides and carbonyls, with only two halides), ωB97M-V is off by a mean of 0.20 eV (9.8%), which passes the limit of 12% that was set beforehand, as do its trends. It had no case like this one, so this counts as unchecked.", "On 14 measured vertical detachment energies (two thirds of them of metal halides' closed-shell anions), ωB97M-V is off by a mean of 0.13 eV (2.7%), but that is too few to judge. It gave no value for 1 more. Its mean signed error is -2.0%, and its largest is 0.22 eV. Its differences between related molecules are 17% off, and 5 of the 5 that are clearly not zero have the right sign. The other methods' mean errors are PBE0-D3(BJ) 11.1% on 14, r²SCAN-D4 15.0% on 14, B2GP-PLYP-D3(BJ) 5.4% on 14, CCSD(T) 1.2% on 14.", "On 16 measured thresholds of dissociative ionisation (of halomethanes, three hydrides and three carbonyls), ωB97M-V is off by a mean of 0.25 eV (2.1%), which passes the limit of 3% that was set beforehand, as do its trends. It had no case like this one, so this counts as unchecked.", "Vertical affinities and the other thresholds have no check of their own."], "check_of_the_search": "120 of these molecules, of up to 25 atoms, were drawn at random and calculated again from other starts, with twice the search. Of 63 main-group ones, 59 kept their ionisation energies and adiabatic affinity within 0.05 eV (about 0.5% of an ionisation energy), and in 1 a value changed by over 0.2 eV or only one search found the ion. Of 57 with a transition metal, 54 kept their ionisation energies and adiabatic affinity within 0.05 eV (about 0.5% of an ionisation energy), and in none a value changed by over 0.2 eV or only one search found the ion.", "check_in_a_second_code": "Psi4 1.11 repeated ωB97M-V's single points for 56 small molecules drawn at random, from its own first guess and with no search for the electronic state. Of 99 adiabatic ionisation energies and affinities, 88 agree within 0.02 eV (about 0.2% of an ionisation energy, or 1% of an affinity), and 9 differ by over 0.1 eV. In 8 of those Psi4's total energies are the higher, as they would be if it stopped in a higher state. The median difference is 0.3 meV. ", "doubts": ["Some of these results are doubtful; see the notes after them."], "ionisation": {"vertical_ionisation_energy": {"eV": {"ωB97M-V": 6.83, "PBE0-D3(BJ)": 7.03, "r²SCAN-D4": 7.48, "B2GP-PLYP-D3(BJ)": 6.93}, "agreement": "They agree on its sign, and span 0.65 eV (10% of ωB97M-V's).", "of_which_eV": {"spin–orbit": 0.0}}, "adiabatic_ionisation_energy": {"eV": {"ωB97M-V": 6.15, "PBE0-D3(BJ)": 6.4, "r²SCAN-D4": 6.8, "B2GP-PLYP-D3(BJ)": 6.2}, "agreement": "They agree on its sign, and span 0.65 eV (11% of ωB97M-V's).", "of_which_eV": {"zero-point": 0.06, "spin–orbit": 0.0}}, "the_ion's_relaxation_from_the_neutral's_structure_in_ωB97M-V_eV": -0.75, "the_orbital_that_is_emptied_in_ωB97M-V": {"percent_on": {"Fe 3d": 59, "C 2p": 21, "O 2p": 15}, "rms_radius_Å": 1.6, "without_that_electron_it_is_a": "quartet"}}, "attachment": {"vertical_electron_affinity": {"eV": {"ωB97M-V": 0.62, "PBE0-D3(BJ)": 0.84, "r²SCAN-D4": 1.16, "B2GP-PLYP-D3(BJ)": 0.2}, "agreement": "They agree on its sign, and span 0.96 eV (155% of ωB97M-V's).", "of_which_eV": {"spin–orbit": 0.0}}, "adiabatic_electron_affinity": {"eV": {"ωB97M-V": 1.32, "PBE0-D3(BJ)": 1.63, "r²SCAN-D4": 2.08, "B2GP-PLYP-D3(BJ)": 1.6}, "agreement": "They agree on its sign, and span 0.76 eV (58% of ωB97M-V's).", "of_which_eV": {"zero-point": -0.01, "spin–orbit": 0.0}}, "anion's_vertical_detachment_energy": {"eV": {"ωB97M-V": 2.35, "PBE0-D3(BJ)": 2.55, "r²SCAN-D4": 2.8, "B2GP-PLYP-D3(BJ)": 1.97}, "agreement": "They agree on its sign, and span 0.83 eV (35% of ωB97M-V's).", "of_which_eV": {"spin–orbit": 0.0}}, "the_ion's_relaxation_from_the_neutral's_structure_in_ωB97M-V_eV": -0.71, "the_extra_electron's_orbital_in_the_relaxed_anion_in_ωB97M-V": {"percent_on": {"Fe 3d": 39, "C 2p": 35, "N 2p": 10, "O 2p": 6}, "rms_radius_Å": 1.9, "without_that_electron_it_is_a": "triplet"}}, "breaking": {"a_threshold_is": "The least energy that an electron has to bring, for two parts at rest in their lowest forms. An ion can appear later than that, since no barrier or rate of breaking is calculated, and attachment happens only at the molecule's resonances, which aren't calculated either. A negative threshold means that the step gives out energy. To break a bond into neutrals or an ion pair, an electron usually has to excite the molecule first, which can take several eV more than the energy given. Only the breaks that are listed were calculated, and another, such as one within a ligand or the loss of H2 or HX, may need less.", "breaks": [{"parts": [{"species": "Fe(CO)2(CNMe)", "name": "dicarbonyl(methyl isocyanide)iron", "spins": {"Fe(CO)2(CNMe)": "triplet", "Fe(CO)2(CNMe)⁺": "quartet", "Fe(CO)2(CNMe)⁻": "doublet"}, "in_ωB97M-V_eV": {"adiabatic ionisation energy": 5.7, "adiabatic electron affinity": 1.01}}, {"species": "CO", "name": "carbon monoxide", "spins": {"CO": "singlet", "CO⁺": "doublet"}, "in_ωB97M-V_eV": {"adiabatic ionisation energy": 14.21}, "notes": ["No form of CO⁻ was found that holds its electron and lies less than 1 eV above CO, in ωB97X-D3(BJ) and without zero-point energy."]}], "thresholds": [{"bond dissociation energy at 0 K": "Fe(CO)3(CNMe) → Fe(CO)2(CNMe) + CO", "eV": {"ωB97M-V": 1.31, "PBE0-D3(BJ)": 1.44, "r²SCAN-D4": 1.67, "B2GP-PLYP-D3(BJ)": 2.15}, "agreement": "They agree on its sign, and span 0.84 eV (64% of ωB97M-V's).", "of_which_eV": {"zero-point": -0.08, "spin–orbit": 0.0}}, {"dissociative ionisation": "e⁻ + Fe(CO)3(CNMe) → Fe(CO)2(CNMe)⁺ + CO + 2 e⁻", "eV": {"ωB97M-V": 7.01, "PBE0-D3(BJ)": 7.54, "r²SCAN-D4": 8.51, "B2GP-PLYP-D3(BJ)": 7.59}, "agreement": "They agree on its sign, and span 1.50 eV (21% of ωB97M-V's).", "of_which_eV": {"zero-point": -0.1, "spin–orbit": 0.0}, "dissociation_energy_of_Fe(CO)3(CNMe)⁺_into_these_in_ωB97M-V_eV": 0.87}, {"dissociative ionisation": "e⁻ + Fe(CO)3(CNMe) → Fe(CO)2(CNMe) + CO⁺ + 2 e⁻", "eV": {"ωB97M-V": 15.53, "PBE0-D3(BJ)": 15.42, "r²SCAN-D4": 15.5, "B2GP-PLYP-D3(BJ)": 16.17}, "agreement": "They agree on its sign, and span 0.75 eV (5% of ωB97M-V's).", "of_which_eV": {"zero-point": -0.08, "spin–orbit": 0.0}, "dissociation_energy_of_Fe(CO)3(CNMe)⁺_into_these_in_ωB97M-V_eV": 9.38}, {"dissociative attachment": "e⁻ + Fe(CO)3(CNMe) → Fe(CO)2(CNMe)⁻ + CO", "eV": {"ωB97M-V": 0.3, "PBE0-D3(BJ)": 0.24, "r²SCAN-D4": 0.14, "B2GP-PLYP-D3(BJ)": 1.16}, "agreement": "They agree on its sign, and span 1.02 eV (340% of ωB97M-V's).", "of_which_eV": {"zero-point": -0.09, "spin–orbit": 0.0}, "dissociation_energy_of_Fe(CO)3(CNMe)⁻_into_these_in_ωB97M-V_eV": 1.62}, {"ion pair": "e⁻ + Fe(CO)3(CNMe) → Fe(CO)2(CNMe)⁻ + CO⁺ + e⁻", "eV": {"ωB97M-V": 14.51, "PBE0-D3(BJ)": 14.22, "r²SCAN-D4": 13.97, "B2GP-PLYP-D3(BJ)": 15.18}, "agreement": "They agree on its sign, and span 1.21 eV (8% of ωB97M-V's).", "of_which_eV": {"zero-point": -0.09, "spin–orbit": 0.0}}]}, {"parts": [{"species": "Fe(CO)3", "name": "tricarbonyliron", "spins": {"Fe(CO)3": "triplet", "Fe(CO)3⁺": "quartet", "Fe(CO)3⁻": "doublet"}, "in_ωB97M-V_eV": {"adiabatic ionisation energy": 6.62, "adiabatic electron affinity": 1.36}}, {"species": "CNMe", "name": "methyl isocyanide", "spins": {"CNMe": "singlet", "CNMe⁺": "doublet", "CNMe⁻": "doublet"}, "in_ωB97M-V_eV": {"adiabatic ionisation energy": 11.43, "adiabatic electron affinity, to CNMe⁻ (as loosely held pieces)": -0.23}, "notes": ["CNMe⁻ has 1 stretched or broken N–C bond (3.40 Å). Without the long bond, its pieces are CN (Hirshfeld charge -0.92) and CH3 (Hirshfeld charge -0.08).", "In the search's def2-SVP, the lowest form with the neutral's bonds is a doublet 0.9 eV higher, which may not be a minimum."]}], "thresholds": [{"bond dissociation energy at 0 K": "Fe(CO)3(CNMe) → Fe(CO)3 + CNMe", "eV": {"ωB97M-V": 1.53, "PBE0-D3(BJ)": 1.64, "r²SCAN-D4": 1.84, "B2GP-PLYP-D3(BJ)": 1.45}, "agreement": "They agree on its sign, and span 0.39 eV (25% of ωB97M-V's).", "of_which_eV": {"zero-point": -0.06, "spin–orbit": 0.0}}, {"dissociative ionisation": "e⁻ + Fe(CO)3(CNMe) → Fe(CO)3⁺ + CNMe + 2 e⁻", "eV": {"ωB97M-V": 8.15, "PBE0-D3(BJ)": 8.69, "r²SCAN-D4": 9.67, "B2GP-PLYP-D3(BJ)": 8.76}, "agreement": "They agree on its sign, and span 1.52 eV (19% of ωB97M-V's).", "of_which_eV": {"zero-point": -0.09, "spin–orbit": 0.0}, "dissociation_energy_of_Fe(CO)3(CNMe)⁺_into_these_in_ωB97M-V_eV": 2.01}, {"dissociative ionisation": "e⁻ + Fe(CO)3(CNMe) → Fe(CO)3 + CNMe⁺ + 2 e⁻", "eV": {"ωB97M-V": 12.96, "PBE0-D3(BJ)": 12.83, "r²SCAN-D4": 12.9, "B2GP-PLYP-D3(BJ)": 12.72}, "agreement": "They agree on its sign, and span 0.24 eV (2% of ωB97M-V's).", "of_which_eV": {"zero-point": -0.06, "spin–orbit": 0.0}, "dissociation_energy_of_Fe(CO)3(CNMe)⁺_into_these_in_ωB97M-V_eV": 6.82}, {"dissociative attachment": "e⁻ + Fe(CO)3(CNMe) → Fe(CO)3⁻ + CNMe", "eV": {"ωB97M-V": 0.17, "PBE0-D3(BJ)": 0.06, "r²SCAN-D4": -0.08, "B2GP-PLYP-D3(BJ)": -0.03}, "agreement": "They disagree on its sign, and span 0.25 eV (147% of ωB97M-V's).", "of_which_eV": {"zero-point": -0.06, "spin–orbit": 0.0}, "dissociation_energy_of_Fe(CO)3(CNMe)⁻_into_these_in_ωB97M-V_eV": 1.49}, {"dissociative attachment": "e⁻ + Fe(CO)3(CNMe) → Fe(CO)3 + CNMe⁻ (as loosely held pieces)", "eV": {"ωB97M-V": 1.76, "PBE0-D3(BJ)": 1.96, "r²SCAN-D4": 1.93, "B2GP-PLYP-D3(BJ)": 1.63}, "agreement": "They agree on its sign, and span 0.33 eV (19% of ωB97M-V's).", "of_which_eV": {"zero-point": -0.31, "spin–orbit": 0.0}, "dissociation_energy_of_Fe(CO)3(CNMe)⁻_into_these_in_ωB97M-V_eV": 3.08}, {"ion pair": "e⁻ + Fe(CO)3(CNMe) → Fe(CO)3⁺ + CNMe⁻ (as loosely held pieces) + e⁻", "eV": {"ωB97M-V": 8.39, "PBE0-D3(BJ)": 9.01, "r²SCAN-D4": 9.77, "B2GP-PLYP-D3(BJ)": 8.94}, "agreement": "They agree on its sign, and span 1.38 eV (16% of ωB97M-V's).", "of_which_eV": {"zero-point": -0.34, "spin–orbit": 0.0}}]}], "notes": ["In ωB97M-V the lowest dissociative ionisation here is e⁻ + Fe(CO)3(CNMe) → Fe(CO)2(CNMe)⁺ + CO + 2 e⁻, at 7.01 eV. It's the lowest in the other methods too.", "In ωB97M-V the lowest dissociative attachment here is e⁻ + Fe(CO)3(CNMe) → Fe(CO)3⁻ + CNMe, at 0.17 eV. It's the lowest in the other methods too."]}, "structures": [{"species": "Fe(CO)3(CNMe)", "spin": "triplet", "⟨S²⟩_in_ωB97M-V": 2.06, "spins_relaxed": ["singlet", "triplet"], "electronic_energies_of_other_low_spins_over_this_one_eV": {"singlet": {"ωB97M-V": 0.44, "PBE0-D3(BJ)": 0.36, "r²SCAN-D4": 0.21, "B2GP-PLYP-D3(BJ)": -1.66}}, "in_ωB97X-D3(BJ)": {"parts": [{"part": "Fe", "count": 1, "Hirshfeld_charge_e": -0.04, "Hirshfeld_spin": 1.8}, {"part": "CO", "count": 3, "distances_Å": {"Fe–C": 1.84}, "Hirshfeld_charge_e": -0.06, "Hirshfeld_spin": 0.01}, {"part": "CNMe", "count": 1, "distances_Å": {"Fe–C": 1.983}, "Hirshfeld_charge_e": 0.22, "Hirshfeld_spin": 0.15}], "angles_degrees": {"C–Fe–C": [98, 116, 121]}, "zero_point_energy_eV": 1.939, "atoms_Å": "Fe 0.000 0.000 0.000; C -0.682 1.561 0.695; O -1.132 2.530 1.108; C -1.491 -1.057 0.218; O -2.440 -1.687 0.340; C -0.214 0.398 -1.784; O -0.384 0.660 -2.887; C 1.768 -0.560 0.701; N 2.802 -0.878 1.119; C 4.068 -1.264 1.636; H 4.861 -0.920 0.956; H 4.110 -2.358 1.725; H 4.213 -0.810 2.626"}}, {"species": "Fe(CO)3(CNMe)⁺", "spin": "doublet", "⟨S²⟩_in_ωB97M-V": 0.77, "spins_relaxed": ["doublet", "quartet"], "electronic_energies_of_other_low_spins_over_this_one_eV": {"quartet": {"ωB97M-V": -0.01, "PBE0-D3(BJ)": 0.16, "r²SCAN-D4": 0.5, "B2GP-PLYP-D3(BJ)": 0.35}}, "starts_relaxed": {"by the learned potential": 56, "by DFT": 5}, "in_ωB97X-D3(BJ)": {"parts": [{"part": "Fe", "count": 1, "Hirshfeld_charge_e": 0.16, "Hirshfeld_spin": 1.08}, {"part": "CO", "count": 2, "distances_Å": {"Fe–C": 1.89}, "Hirshfeld_charge_e": 0.17, "Hirshfeld_spin": -0.02}, {"part": "CO", "count": 1, "distances_Å": {"Fe–C": 1.874}, "Hirshfeld_charge_e": 0.15, "Hirshfeld_spin": -0.03}, {"part": "CNMe", "count": 1, "distances_Å": {"Fe–C": 1.95}, "Hirshfeld_charge_e": 0.35, "Hirshfeld_spin": -0.01}], "angles_degrees": {"C–Fe–C": [89, 91, 178, 180]}, "zero_point_energy_eV": 2.003, "atoms_Å": "Fe 0.000 0.000 0.000; C -0.330 1.315 1.317; O -0.509 2.101 2.105; C -1.840 -0.261 -0.243; O -2.948 -0.417 -0.390; C 0.387 -1.307 -1.309; O 0.631 -2.085 -2.088; C 1.913 0.275 0.256; N 3.042 0.440 0.408; C 4.445 0.646 0.600; H 4.607 1.664 0.978; H 4.958 0.512 -0.362; H 4.813 -0.090 1.328"}}, {"species": "Fe(CO)3(CNMe)⁻", "spin": "doublet", "⟨S²⟩_in_ωB97M-V": 0.81, "spins_relaxed": ["doublet", "quartet"], "starts_relaxed": {"by the learned potential": 32, "by DFT": 4}, "in_ωB97X-D3(BJ)": {"parts": [{"part": "Fe", "count": 1, "Hirshfeld_charge_e": -0.14, "Hirshfeld_spin": 0.93}, {"part": "CO", "count": 2, "distances_Å": {"Fe–C": 1.783}, "Hirshfeld_charge_e": -0.22, "Hirshfeld_spin": 0.05}, {"part": "CO", "count": 1, "distances_Å": {"Fe–C": 1.78}, "Hirshfeld_charge_e": -0.19, "Hirshfeld_spin": -0.01}, {"part": "CNMe", "count": 1, "distances_Å": {"Fe–C": 1.794}, "Hirshfeld_charge_e": -0.23, "Hirshfeld_spin": -0.02}], "angles_degrees": {"C–Fe–C": [99, 100, 111, 118, 122]}, "zero_point_energy_eV": 1.951, "atoms_Å": "Fe 0.000 0.000 0.000; C -1.547 0.805 0.370; O -2.578 1.294 0.592; C 0.594 -0.919 1.403; O 0.969 -1.555 2.302; C -0.590 -1.351 -0.997; O -0.956 -2.226 -1.668; C 1.203 0.712 -1.124; N 2.042 1.146 -1.893; C 3.403 0.681 -2.052; H 4.107 1.512 -1.877; H 3.643 -0.142 -1.354; H 3.559 0.326 -3.084"}}], "notes_on_the_results": {"doubts": ["ωB97M-V lies 0.55 eV outside the other functionals' range for e⁻ + Fe(CO)3(CNMe) → Fe(CO)3⁺ + CNMe⁻ (as loosely held pieces) + e⁻ (and over 0.3 eV for 2 more thresholds), so the main value is unsure. In smaller compounds of transition metals where it did so, CCSD(T) usually lay towards the others.", "The double hybrid lies 0.86 eV outside the other functionals' range for e⁻ + Fe(CO)3(CNMe) → Fe(CO)2(CNMe)⁻ + CO (and over 0.6 eV for 2 more thresholds). Either side may be wrong, as where one determinant describes a species badly.", "The methods disagree on the spin of Fe(CO)3(CNMe): the singlet is lower in B2GP-PLYP-D3(BJ), by up to 1.66 eV. The relaxed Fe(CO)3(CNMe) is taken as the triplet in every method.", "In the reference determinant of B2GP-PLYP-D3(BJ), Fe(CO)3(CNMe) is a mixture of spins (⟨S²⟩ is 2.63, against 2.00 for a pure triplet), which makes B2GP-PLYP-D3(BJ) less sure.", "The quartet of Fe(CO)3(CNMe)⁺ lies too close to its doublet to be sure of its spin.", "In the reference determinant of B2GP-PLYP-D3(BJ), Fe(CO)3(CNMe)⁻ is a mixture of spins (⟨S²⟩ is 1.97, against 0.75 for a pure doublet), which makes B2GP-PLYP-D3(BJ) less sure.", "The methods disagree on the spin of Fe(CO)2(CNMe): the singlet is lower in B2GP-PLYP-D3(BJ), by up to 0.43 eV. The relaxed Fe(CO)2(CNMe) is taken as the triplet in every method.", "In the reference determinant of B2GP-PLYP-D3(BJ), Fe(CO)2(CNMe) is a mixture of spins (⟨S²⟩ is 3.04, against 2.00 for a pure triplet), which makes B2GP-PLYP-D3(BJ) less sure.", "In B2GP-PLYP-D3(BJ), Fe(CO)2(CNMe) slid away from the electronic state that it started in.", "In ωB97M-V, Fe(CO)2(CNMe)⁻ is a mixture of spins (⟨S²⟩ is 1.03, against 0.75 for a pure doublet), and no energy is corrected for that.", "In B2GP-PLYP-D3(BJ), Fe(CO)2(CNMe)⁻ slid away from the electronic state that it started in.", "In the reference determinant of B2GP-PLYP-D3(BJ), Fe(CO)3 is a mixture of spins (⟨S²⟩ is 2.40, against 2.00 for a pure triplet), which makes B2GP-PLYP-D3(BJ) less sure.", "The methods disagree on the spin of Fe(CO)3⁻: the quartet is lower in B2GP-PLYP-D3(BJ), by up to 0.21 eV. The relaxed Fe(CO)3⁻ is taken as the doublet in every method.", "In the reference determinant of B2GP-PLYP-D3(BJ), Fe(CO)3⁻ is a mixture of spins (⟨S²⟩ is 1.69, against 0.75 for a pure doublet), which makes B2GP-PLYP-D3(BJ) less sure.", "In ωB97M-V, Fe(CO)3(CNMe)⁻ at the neutral's structure is a mixture of spins (⟨S²⟩ is 0.92, against 0.75 for a pure doublet), and no energy is corrected for that.", "In the reference determinant of B2GP-PLYP-D3(BJ), Fe(CO)3(CNMe) at the anion's structure is a mixture of spins (⟨S²⟩ is 2.36, against 2.00 for a pure triplet), which makes B2GP-PLYP-D3(BJ) less sure."]}, "run_times": ["ωB97X-D3(BJ) relaxations of a neutral species, with its vibrations, and its single points in four functionals and with spin–orbit coupling, and its ions at that structure, its Hartree–Fock orbitals and its dipole in small fields, in PySCF, 3 runs (7 to 13 atoms): 1,096 to 2,554 s each on 8 vCPUs (AMD EPYC).", "search over the ions' shapes, conformers and spins, with the learned potential OrbMol-v2, 4 runs (6 to 13 atoms): 18 to 89 s each on 4 vCPUs (AMD EPYC, Intel Xeon).", "ωB97X-D3(BJ) relaxations of a cation, with its vibrations, and its single points in four functionals and with spin–orbit coupling, in PySCF, 3 runs (7 to 13 atoms): 1,194 to 1,305 s each on 8 vCPUs (AMD EPYC).", "ωB97X-D3(BJ) relaxations of an anion, with its vibrations, and its single points in four functionals and with spin–orbit coupling, in PySCF, 3 runs (7 to 13 atoms): 2,532 to 3,032 s each on 8 vCPUs (AMD EPYC).", "search over shapes, conformers and spins, with the learned potential OrbMol-v2 (11 atoms): 53 s on 4 vCPUs (AMD EPYC).", "ωB97X-D3(BJ) relaxations of a neutral species, with its vibrations, and its single points in four functionals and with spin–orbit coupling, and its ions at that structure, its Hartree–Fock orbitals and its dipole in small fields, in PySCF, 2 runs (2 to 6 atoms): 21 to 98 s each on 4 vCPUs (AMD EPYC).", "ωB97X-D3(BJ) relaxations of a cation, with its vibrations, and its single points in four functionals and with spin–orbit coupling, in PySCF, 2 runs (2 to 6 atoms): 26 to 166 s each on 4 vCPUs (AMD EPYC).", "ωB97X-D3(BJ) relaxations of an anion, in PySCF (2 atoms): 14 s on 4 vCPUs (AMD EPYC).", "ωB97X-D3(BJ) relaxations of an anion, with its vibrations, and its single points in four functionals and with spin–orbit coupling, in PySCF (6 atoms): 338 s on 4 vCPUs (AMD EPYC)."]}